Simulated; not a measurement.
{"formula": "AgMg2InSe4", "space_group": "Cm", "property": "point defect", "of": {"defect": "Ni on Mg's site", "site": ["Mg", "2a", 0.2277, 0, 0.5757]}, "method": {"name": "DD-RSH-CAM supercell at one k-point, with the atoms held where r²SCAN+rVV10 left them after a search in PBEsol, and corrected for its size", "program": "VASP 6.6.1, with our DFT code for the band gap and the permittivities, and pydefect 0.10.1 for the correction", "known_error": "Only four levels of V to Ni in semiconductors were checked, which were 0.5 eV from measured ones on average and up to 1.2."}, "notes": ["Charges from +2 to −2 were calculated, in a supercell of 48 atoms whose images lie 10.1 Å apart. There, at one mean-value k-point, away from Γ, VASP relaxed 26 defect structures with PBEsol, and then, with r²SCAN+rVV10, the best at each charge that the defect held. A relaxation stops, often at its first step in the second functional, once it is predicted to gain under 4 meV more in the first or 8 meV in the second, and that gain is counted. One that runs out of steps may have up to 50 meV left. The size correction (after Kumagai and Oba) uses a static permittivity of 8.3 to 9.8 by axis. Of two sites it is on the one that is lowest at a charge of 0, by 0.05 eV in PBEsol. Its other charges were started only there, and on another site its levels may differ.", "VASP then ran DD-RSH-CAM on four of the defect's structures and on the perfect cell, with the atoms held. Those are the states that were stable in r²SCAN or might become so, with any other spin that lay lowest in PBEsol but that neither of the two could hold, and the hybrid hasn't tested any other charge. The valence-band top is the perfect cell's highest level, moved by r²SCAN's step from its k-point to the true top, and the gap of 1.8 eV is DD-RSH-CAM's by our DFT code. DD-RSH-CAM's share of exact exchange falls from 100% at short range to 17% at long range, which is the inverse of the crystal's electronic permittivity, and is half way between at 0.4 Å.", "An electron that might trap itself beside it wasn't sought.", "The remaining notes are on the crystal's structure and ground state.", "r²SCAN+rVV10 puts Cu's and Ag's filled d levels too high, so such a compound's gap is typically 0.6 to 1.1 eV too narrow, and can close."], "caution": "Some of these results are doubtful; see the notes after them.", "values": {"stable_charges": null, "transition_levels": null}, "structure": {"cell": {"a": 15.444, "b": 4.238, "c": 7.34, "beta": 117.11}, "sites": [["Ag", "2a", 0, 0, 0], ["Mg", "2a", 0.2277, 0, 0.5757], ["Mg", "2a", 0.7388, 0, 0.0929], ["In", "2a", 0.4761, 0, 0.52], ["Se", "2a", 0.1876, 0, 0.2022], ["Se", "2a", 0.413, 0, 0.7843], ["Se", "2a", 0.6687, 0, 0.6945], ["Se", "2a", 0.9296, 0, 0.2799]], "relaxed_in": "r²SCAN+rVV10", "starting_structure": "a calculated one, made by putting other elements into a structure from the Materials Project or the Crystallography Open Database and relaxing it with the learned potential PET-OMat"}, "ground_state": {"method": "r²SCAN+rVV10", "program": "our DFT code", "energy_above_hull_meV_per_atom": 36, "magnetic_order": "none"}, "notes_on_the_results": {"notes": ["Its levels in DD-RSH-CAM aren't settled, since not every run finished soundly.", "Counting from the valence-band top, the study from r²SCAN+rVV10's energies, in HSE06's gap of 1.2 eV, has no level in the gap.", "These further numbers aren't settled. A state at a charge of +2 isn't counted, since a carrier is held only weakly or loosely, and a distortion that wasn't calculated might trap it. If it is counted, then by DD-RSH-CAM's own states, at +2, 0 and −1, (+2/0) lies 0.14 eV above the valence-band top. The energy of so spread a hole depends on the cell. At its one k-point, the perfect crystal's highest filled level lies 0.04 eV below the valence-band top, and the hole gains up to 0.28 eV by exchange with itself."]}, "run_times": {"this_property": ["Our DFT code, r²SCAN DFPT permittivity and Born charges with their ground state (8 atoms, 200 k-points, further k-points of its own for the field's response): 84 s on 16 vCPUs (AMD EPYC).", "Our DFT code, RPA@r²SCAN dielectric matrix at one q-point with its ground state (8 atoms, 4 k-points, 892 empty bands, 150 eV screening cutoff): 14 s on 16 vCPUs (AMD EPYC).", "Our DFT code, DD-RSH-CAM single point (8 atoms, 80 k-points): 2.0 min on 16 vCPUs (AMD EPYC).", "Our DFT code, DD-RSH-CAM's screened stand-in single point with band energies (8 atoms, 80 k-points, bands at 1 k-point): 3.1 min on 16 vCPUs (Intel Xeon).", "Our DFT code, r²SCAN single point, 2 runs (8 atoms): 10 s (48 k-points) and 22 s (200 k-points) on 4 vCPUs (AMD EPYC).", "Our DFT code, r²SCAN single point with band energies (8 atoms, 120 k-points, bands at 146 k-points): 12 s on 16 vCPUs (AMD EPYC).", "Our DFT code, r²SCAN single point with band energies (8 atoms, 120 k-points, bands at 21 k-points): 20 s on 4 vCPUs (AMD EPYC).", "Our DFT code, HSE06 single point with band energies (8 atoms, 80 k-points, bands at 1 k-point): 86 s on 16 vCPUs (AMD EPYC).", "Our DFT code, r²SCAN single point with band energies (8 atoms, 108 k-points, bands at 4 k-points): 17 s on 4 vCPUs (AMD EPYC).", "Our DFT code, r²SCAN DFPT Γ-point phonons, permittivity and Born charges with their ground state (8 atoms, 200 k-points, further k-points of its own for the field's response): 2.0 min on 16 vCPUs (AMD EPYC).", "pydefect, finite-size charge corrections, 26 runs: 1 to 4 s each on 4 vCPUs (AMD EPYC), summing to 71 s.", "Its runs, timed or not, include those on the perfect crystal, and the semilocal search for the defect's structures."]}}